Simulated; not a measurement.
{"material": "Tm on AlN(000-1)", "family": "contacts to nitride semiconductors", "design": {"semiconductor": "AlN", "face": "(000-1)", "contact": "Tm"}, "name": "Tm on AlN(000-1)", "semiconductor": "AlN", "semiconductor_face": "(000-1)", "contact": "Tm", "contact_structure": "hcp", "contact_space_group": "P6_3/mmc", "spin": "none, so any magnetic order is left out", "terminating_element": null, "segregated_element": null, "method": "Periodic cells of alternating semiconductor and contact, each with two interfaces and its own orientation of the contact, which takes the strain. The learned potential PET-MAD chose each cell's endings and arrangement. Our DFT code then relaxed all but the semiconductor's middle in r²SCAN (PAW, 480 eV). That build's own runs of the bulk crystals set its energies and levels against tables of the crystals' lattices, energies of formation and HSE06 band edges. Those tables and the comparison with measurements were made beforehand, with older builds of our DFT code. A barrier joins r²SCAN's Fermi level to the bulk's HSE06 band edges through the electrostatic potential in that middle, with spin–orbit coupling in the valence edge. It is the named face's, and the interface energy is the mean of that face's and the opposite one's. The interface energy is against the bulk semiconductor and the strained contact, whose strain energy is r²SCAN's, at the chemical potentials given, which are in the middle of any range that is left free, and against the pure element for any added atoms. What any stress in that crystal adds to their difference is taken out. The comparison with measurements doesn't test that strain energy. The interface energy with no reservoir has each cell at the potentials that favour it least, of those that the two crystals allow. A relaxation has settled once its forces are under 0.12 eV/Å and the next step promises under 0.03 eV, or once they are under 0.35 eV/Å and two steps have gained under 0.03 eV.", "check_against_measurements": {"summary": "This method failed its comparison with measurements on such contacts. Against published electron barriers of 13 contacts on GaN and AlN, it was 1.16 eV off (root mean square), though studies of n-type and p-type layers differ by more than that among themselves. Within one study, the difference between two contacts was 1.00 eV off, which is worse than the 0.42 eV of predicting none. AlGaN₂, BN, most compounds and interface energies are unchecked. That comparison came before the search was made to favour stoichiometric faces, and a rerun of most of its cases was still worse than predicting none. The calculated gaps of GaN and AlN are 3.15 and 5.61 eV, against a measured 3.43 (Liu et al., MRS Proceedings) and 6.02 (Physical Review B 82, 075208, 2010). So these values are this method's, and aren't known to be a real contact's.", "properties": {}}, "notes": ["with one cell, the barrier is that of the arrangement found, and another search could give a different one", "on this polar face the barrier is rough, as the potential's slope in the semiconductor's middle is followed in a straight line to the face", "the 4f electrons of Tm are held in the core, as for a trivalent atom", "every interface is clean and at 0 K; the search lets the outer 3 to 4 Å of each crystal mix, which for a reactive metal can take up most or all of the contact, as that may be only 11 Å thick", "the search is short and can miss the lowest arrangement, and the barriers have no image lowering or band bending", "the k-mesh is shifted to leave out the zone's centre, so states at a band's very edge aren't sampled; a negative barrier means that the Fermi level lies in the band, and its size is rough", "VASP supplied the band edges' small steps from the k-mesh to the true extrema, and the spin–orbit shift", "the learned potential was given Y in place of Tm", "in choosing the cells, any more or less N than a stoichiometric face has was priced at whichever end of the semiconductor's range of chemical potentials favours it least", "the search could add or remove outer atoms, so the element that meets the contact needn't be the one that usually ends this face"], "caution": "Some of these results are doubtful; see the notes after them.", "electron_barrier_eV": 1.91, "hole_barrier_eV": 3.7, "hse06_band_gap_eV": 5.61, "interface_energy_J_per_m2": 0.05, "interface_energy_with_no_reservoir_J_per_m2": 1.22, "values_are": "means over the cells", "cells_without_a_result": 0, "barrier_standard_error_eV": 0.27, "barrier_standard_error_is": "from the 0.27 eV by which such a contact's cells usually scatter", "chemical_potentials_against_the_elements_eV": {"Al": -1.63, "N": -1.63, "Tm": 0.0}, "cells": [{"contact_face": "(0001)", "contact_strains_percent": [0.8, 0.8], "area_angstrom2": 33.4, "formula": "Al36N39Tm18", "electron_barrier_eV": 1.91, "hole_barrier_eV": 3.7, "interface_energy_J_per_m2": 0.05, "rough_electron_barrier_at_the_opposite_face_eV": 1.44, "k_mesh": [6, 6, 1], "largest_force_eV_per_angstrom": 0.129, "relaxation_settled": true, "thickest_mixed_layer_angstrom": 0.0, "contact_atoms": 18, "contact_atoms_over_3.6_angstrom_from_the_semiconductors": 12, "structure_from_the_learned_potential": {"lattice_angstrom": [[6.212, 0.0, 0.0], [3.106, 5.38, 0.0], [-2.055, 1.838, 40.491]], "species": ["Tm", "Tm", "Tm", "Tm", "Tm", "Tm", "N", "N", "N", "Al", "Al", "Al", "N", "Al", "N", "N", "N", "Al", "Al", "Al", "Al", "N", "N", "N", "N", "Al", "Al", "Al", "Al", "N", "N", "N", "N", "Al", "Al", "Al", "Al", "N", "N", "N", "N", "Al", "Al", "Al", "Al", "N", "N", "N", "N", "Al", "Al", "Al", "Al", "N", "N", "N", "N", "Al", "Al", "Al", "Al", "N", "N", "N", "N", "Al", "Al", "Al", "Al", "N", "N", "N", "N", "Al", "Al", "Al", "Al", "N", "N", "N", "N", "Tm", "Tm", "Tm", "Tm", "Tm", "Tm", "Tm", "Tm", "Tm", "Tm", "Tm", "Tm"], "cartesian_positions_angstrom": [[6.719, 2.665, -16.482], [3.63, 0.878, -16.485], [3.629, 4.448, -16.478], [7.765, 4.482, -13.184], [1.553, 0.894, -13.169], [4.659, 2.689, -12.698], [5.785, 4.644, -12.171], [5.79, 0.735, -12.172], [2.4, 2.686, -12.174], [6.137, 0.147, -10.359], [6.123, 5.24, -10.358], [1.72, 2.681, -10.36], [1.554, 0.896, -9.725], [4.661, 2.689, -9.52], [4.537, 0.852, -9.628], [6.313, 3.502, -9.626], [3.131, 3.714, -9.629], [1.553, 0.897, -7.804], [6.305, 3.598, -7.711], [4.623, 0.811, -7.712], [3.052, 3.66, -7.713], [4.66, 2.689, -7.334], [1.587, 2.67, -7.141], [6.214, 0.037, -7.141], [6.179, 5.362, -7.141], [0.007, 0.014, -5.243], [7.775, 2.677, -5.244], [6.197, 5.378, -5.244], [4.66, 2.69, -5.289], [4.652, 0.906, -4.708], [6.207, 3.575, -4.708], [1.553, 0.896, -4.668], [3.119, 3.587, -4.708], [4.659, 0.897, -2.781], [6.212, 3.586, -2.781], [1.553, 0.897, -2.781], [3.106, 3.586, -2.781], [0.0, 0.0, -2.193], [7.765, 2.69, -2.193], [6.212, 5.38, -2.193], [4.659, 2.69, -2.193], [0.0, 0.0, -0.294], [7.765, 2.69, -0.294], [6.212, 5.38, -0.294], [4.659, 2.69, -0.294], [4.659, 0.897, 0.294], [6.212, 3.586, 0.294], [1.553, 0.897, 0.294], [3.106, 3.586, 0.294], [4.659, 0.897, 2.193], [6.212, 3.586, 2.193], [1.553, 0.897, 2.193], [3.106, 3.586, 2.193], [0.0, 0.0, 2.781], [7.765, 2.69, 2.781], [6.212, 5.38, 2.781], [4.659, 2.69, 2.781], [-0.0, 0.001, 4.67], [7.766, 2.69, 4.669], [6.214, 5.38, 4.67], [4.66, 2.689, 4.67], [4.659, 0.896, 5.289], [6.212, 3.586, 5.282], [1.553, 0.896, 5.282], [3.106, 3.586, 5.282], [1.553, 0.89, 7.16], [3.112, 3.59, 7.16], [6.205, 3.59, 7.16], [4.659, 0.896, 7.174], [1.553, 2.69, 7.774], [6.208, 5.376, 7.793], [4.658, 2.694, 7.792], [3.111, 5.377, 7.793], [7.765, 2.691, 9.629], [3.125, 0.008, 9.67], [6.198, 0.012, 9.669], [4.657, 2.671, 9.667], [4.659, 0.897, 10.281], [6.207, 3.585, 10.381], [1.556, 0.894, 10.383], [3.108, 3.591, 10.382], [4.668, 4.473, 12.14], [1.563, 2.677, 12.416], [4.671, 0.889, 12.521], [3.638, 2.751, 15.264], [6.708, 4.467, 15.266], [0.584, 0.891, 15.272], [4.675, 4.497, 18.191], [4.674, 0.911, 18.156], [1.569, 2.706, 18.188], [0.528, 0.916, 21.118], [3.64, 2.705, 21.118], [6.748, 4.506, 21.119]]}, "structure_relaxed_in_r2scan": {"lattice_angstrom": [[6.212, 0.0, 0.0], [3.106, 5.38, 0.0], [-2.044, 1.793, 39.608]], "species": ["Tm", "Tm", "Tm", "Tm", "Tm", "Tm", "N", "N", "N", "Al", "Al", "Al", "N", "Al", "N", "N", "N", "Al", "Al", "Al", "Al", "N", "N", "N", "N", "Al", "Al", "Al", "Al", "N", "N", "N", "N", "Al", "Al", "Al", "Al", "N", "N", "N", "N", "Al", "Al", "Al", "Al", "N", "N", "N", "N", "Al", "Al", "Al", "Al", "N", "N", "N", "N", "Al", "Al", "Al", "Al", "N", "N", "N", "N", "Al", "Al", "Al", "Al", "N", "N", "N", "N", "Al", "Al", "Al", "Al", "N", "N", "N", "N", "Tm", "Tm", "Tm", "Tm", "Tm", "Tm", "Tm", "Tm", "Tm", "Tm", "Tm", "Tm"], "cartesian_positions_angstrom": [[6.69, 2.706, -16.326], [3.61, 0.926, -16.332], [3.611, 4.484, -16.321], [7.765, 4.482, -13.158], [1.553, 0.895, -13.138], [4.659, 2.689, -12.874], [5.774, 4.621, -12.175], [5.776, 0.757, -12.176], [2.429, 2.686, -12.175], [6.133, 0.157, -10.388], [6.115, 5.232, -10.387], [1.73, 2.678, -10.387], [1.553, 0.896, -9.729], [4.659, 2.689, -9.746], [4.532, 0.859, -9.633], [6.309, 3.494, -9.633], [3.138, 3.716, -9.632], [1.554, 0.896, -7.824], [6.283, 3.581, -7.743], [4.62, 0.838, -7.743], [3.075, 3.649, -7.742], [4.66, 2.69, -7.257], [1.586, 2.674, -7.147], [6.209, 0.037, -7.148], [6.182, 5.358, -7.147], [0.003, 0.013, -5.261], [7.775, 2.68, -5.26], [6.199, 5.375, -5.26], [4.659, 2.69, -5.3], [4.651, 0.903, -4.689], [6.21, 3.576, -4.69], [1.553, 0.896, -4.664], [3.116, 3.59, -4.689], [4.659, 0.897, -2.781], [6.212, 3.586, -2.781], [1.553, 0.897, -2.781], [3.106, 3.586, -2.781], [0.0, 0.0, -2.193], [7.765, 2.69, -2.193], [6.212, 5.38, -2.193], [4.659, 2.69, -2.193], [0.0, 0.0, -0.294], [7.765, 2.69, -0.294], [6.212, 5.38, -0.294], [4.659, 2.69, -0.294], [4.659, 0.897, 0.294], [6.212, 3.586, 0.294], [1.553, 0.897, 0.294], [3.106, 3.586, 0.294], [4.659, 0.897, 2.193], [6.212, 3.586, 2.193], [1.553, 0.897, 2.193], [3.106, 3.586, 2.193], [0.0, 0.0, 2.781], [7.765, 2.69, 2.781], [6.212, 5.38, 2.781], [4.659, 2.69, 2.781], [-0.001, 0.001, 4.682], [7.765, 2.69, 4.683], [6.213, 5.38, 4.682], [4.659, 2.689, 4.682], [4.659, 0.897, 5.275], [6.211, 3.587, 5.269], [1.553, 0.896, 5.269], [3.106, 3.587, 5.268], [1.554, 0.888, 7.168], [3.113, 3.592, 7.168], [6.203, 3.59, 7.168], [4.659, 0.897, 7.183], [1.553, 2.69, 7.733], [6.21, 5.377, 7.762], [4.657, 2.693, 7.762], [3.109, 5.379, 7.762], [7.764, 2.689, 9.602], [3.119, 0.004, 9.672], [6.203, 0.009, 9.673], [4.655, 2.678, 9.672], [4.659, 0.897, 10.236], [6.211, 3.581, 10.324], [1.559, 0.899, 10.324], [3.1, 3.59, 10.325], [4.667, 4.485, 12.146], [1.564, 2.697, 12.353], [4.664, 0.904, 12.456], [3.63, 2.726, 15.084], [6.714, 4.449, 15.084], [0.573, 0.876, 15.084], [4.67, 4.49, 17.842], [4.668, 0.905, 17.79], [1.563, 2.696, 17.831], [0.525, 0.907, 20.543], [3.638, 2.688, 20.546], [6.74, 4.493, 20.545]]}}], "notes_on_the_results": {"notes": ["in cell 1 the two interfaces together hold much more N than the semiconductor's formula gives, as the search could add and remove atoms; a real contact with less N to draw on could have another barrier", "a thin film of so reactive a metal may not keep the strain whose energy is taken out of the interface energy, and that strain energy is worth under 0.01 J/m², or under 1% of a typical 1 J/m²", "the search could add or remove atoms at the chemical potentials given, as if from a reservoir, and the interface energy includes what that gained; had the two crystals been their only source, with pure elements left over, the same cells would give 1.22 J/m², or less if those elements reacted in turn", "the learned potential has this contact's own cell up to 4% from r²SCAN's, so its choice of cells is less sure", "the bulk lattices, and any relaxation that isn't's, with its printed forces, are from older builds, which hold a lanthanide's 4f shell in the core by other PAW files: pslibrary's, with an added f projector"]}, "run_times": ["structure search with the learned potential PET-MAD (93 atoms): 487 s on 16 vCPUs (AMD EPYC).", "r²SCAN relaxation in our DFT code (93 atoms): 336 s on 16 vCPUs (AMD EPYC).", "r²SCAN single point of a contact's cell in our DFT code (93 atoms): 85 s on 16 vCPUs (Intel Xeon).", "r²SCAN single point of the bulk semiconductor in our DFT code (4 atoms): 5 s on 16 vCPUs (Intel Xeon).", "r²SCAN single points of the bulk references in our DFT code (4 atoms): 5 s on 8 vCPUs (AMD EPYC).", "r²SCAN single points of the bulk references in our DFT code, 3 runs (1 to 2 atoms): 4 to 7 s each on 16 vCPUs (AMD EPYC).", "r²SCAN relaxation of the bulk contact, strained and unstrained, in our DFT code (2 atoms): 26 s on 4 vCPUs (Intel Xeon)."]}